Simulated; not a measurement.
{"formula": "Ca5In2Sn", "space_group": "I4/mcm", "property": "Bader charges", "method": {"name": "r²SCAN, with Bader's analysis of the density", "program": "our DFT code", "known_error": "In our tests on over 100 crystals, our DFT code's and VASP's mean charges of an element differed by 0.01 e in the median, and by about 0.3 e at most, in perchlorates, where our DFT code's match a calculation with all the electrons."}, "notes": ["A Bader charge is not an oxidation state: in a salt it's usually smaller, and in an alloy it also counts how the atoms share the space.", "Our own script averages the atoms' charges, and gives any maximum of the density on a bond between two like atoms of a non-metal or metalloid to those atoms.", "Electrons between the atoms, as in an electride, count as an atom's unless the density has a maximum there.", "The values leave out spin–orbit coupling."], "structure": {"cell": {"a": 8.369, "c": 14.826}, "sites": [["Ca", "4c", 0, 0, 0], ["Ca", "16l", 0.1763, 0.6763, 0.1431], ["In", "8h", 0.3802, 0.8802, 0], ["Sn", "4a", 0, 0, 0.25]], "relaxed_in": "r²SCAN", "starting_structure": "a calculated one from the Alexandria database"}, "values": {"mean_charges_e": {"Ca": 1.31, "In": -1.95, "Sn": -2.65}, "mean_basin_volumes_Å3": {"Ca": 17.8, "In": 50.6, "Sn": 69.4}}, "ground_state": {"method": "r²SCAN", "program": "our DFT code", "energy_above_hull_meV_per_atom": 55, "magnetic_order": "none"}, "run_times": {"this_property": ["Our DFT code, r²SCAN single point with Bader charges (16 atoms, 200 k-points): 16 s on 16 vCPUs (Intel Xeon)."]}}